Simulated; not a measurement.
{"formula": "Sc3Ni8Au", "space_group": "R3m", "property": "electric field gradients and quadrupole couplings", "method": {"name": "r²SCAN", "program": "our DFT code", "known_error": "These runs use our DFT code's usual PAW data, as the ground state did."}, "notes": ["The gradients are for atoms at rest. Vzz is the tensor's principal value of largest size. A coupling is the size of eQVzz/h, for the isotope's tabulated quadrupole moment Q (Stone, IAEA, INDC(NDS)-0833, 2021). A site's number counts its element's sites in the structure's order.", "Spin–orbit coupling is left out, which can move the gradients at and beside Au. In our tests it moved some heavy elements' by next to nothing, and Bi's in Bi₂Se₃ by over half.", "The gradients are those of the magnetic state, whose order, uneven filling of the orbitals or slight distortion can give a site a gradient or an asymmetry that the structure's symmetry forbids. Where it makes a site's atoms differ, the largest is given. An NQR line leaves out the hyperfine field of that order, which would split it."], "caution": "The crystal's structure or ground state is in some doubt; see the notes after the results.", "structure": {"cell": {"a": 4.807, "c": 23.66}, "sites": [["Sc", "3a", 0, 0, 0], ["Sc", "3a", 0, 0, 0.1301], ["Sc", "3a", 0, 0, 0.5139], ["Ni", "3a", 0, 0, 0.319], ["Ni", "3a", 0, 0, 0.8185], ["Ni", "9b", 0.1666, 0.8334, 0.403], ["Ni", "9b", 0.1684, 0.8316, 0.9009], ["Au", "3a", 0, 0, 0.6338]], "relaxed_in": "r²SCAN", "starting_structure": "a calculated one from the Open Quantum Materials Database"}, "values": {"sites": {"Sc1": {"Vzz_1e21_V_per_m2": 1.12, "asymmetry": 0.0, "isotope": "45Sc", "quadrupole_coupling_size_MHz": 5.93, "highest_NQR_line_MHz": 1.27}, "Sc2": {"Vzz_1e21_V_per_m2": -0.29, "asymmetry": 0.0, "isotope": "45Sc", "quadrupole_coupling_size_MHz": 1.53, "highest_NQR_line_MHz": 0.327}, "Sc3": {"Vzz_1e21_V_per_m2": -0.05, "asymmetry": 0.0, "isotope": "45Sc", "quadrupole_coupling_size_MHz": 0.264, "highest_NQR_line_MHz": 0.057}, "Ni1": {"Vzz_1e21_V_per_m2": -0.33, "asymmetry": 0.0, "isotope": "61Ni", "quadrupole_coupling_size_MHz": 1.3, "highest_NQR_line_MHz": 0.65}, "Ni2": {"Vzz_1e21_V_per_m2": -3.17, "asymmetry": 0.0, "isotope": "61Ni", "quadrupole_coupling_size_MHz": 12.4, "highest_NQR_line_MHz": 6.21}, "Ni3": {"Vzz_1e21_V_per_m2": -3.25, "asymmetry": 0.68, "isotope": "61Ni", "quadrupole_coupling_size_MHz": 12.7, "highest_NQR_line_MHz": 6.85}, "Ni4": {"Vzz_1e21_V_per_m2": -2.45, "asymmetry": 0.78, "isotope": "61Ni", "quadrupole_coupling_size_MHz": 9.6, "highest_NQR_line_MHz": 5.27}, "Au": {"Vzz_1e21_V_per_m2": 1.46, "asymmetry": 0.0, "Vzz_axis": "along c (towards a neighbouring Sc)", "isotope": "197Au", "quadrupole_coupling_size_MHz": 19.3, "highest_NQR_line_MHz": 9.67}}}, "ground_state": {"method": "r²SCAN", "program": "our DFT code", "energy_above_hull_meV_per_atom": 0, "magnetic_order": "ferromagnetic", "kind_of_order_is_decided_in_this_method": false}, "notes_on_the_results": {"notes": ["By Löwdin's projections in our DFT code, Au's d orbitals hold 9.64 electrons, and dxy + dx²−y² − (dxz + dyz)/2 − dz² is 0.00, with z along the axis of Vzz. These counts move charge from anions to cations, so they compare only between sites with like neighbours, and to about 0.03 electron. A positive imbalance makes Vzz more positive, but uneven p orbitals, which aren't counted, often outweigh it.", "The gradient at Au is less sure than the known error says. Those of linear gold(I) were 11 to 38% too small, and those of square-planar gold(III) up to 1.9 mm/s off, most of all where the measured one is near zero.", "The gradient at Ni1, Ni2, Ni3 and Ni4 is less sure than the known error says. In our repeats of gradients over 0.3 × 10²¹ V/m² that passed our other checks, our DFT code's and VASP's sizes differed by over a quarter at 17 of 48 sites of Ni, against 4% of the sites of most other elements.", "At Sc1, Sc2, Sc3, Ni1, Ni2, Ni3 and Ni4, a coarser mesh of k-points may change the gradient by up to a quarter, or by 0.04 × 10²¹ V/m² where it is small.", "The remaining notes are on the crystal's structure and ground state.", "The magnetic order is undecided, since the lowest states are too close to rank with confidence. DFT often gives a metal weak moments that the real one lacks, so this one's may not be real."]}, "run_times": {"this_property": ["Our DFT code, r²SCAN single point with electric field gradients (12 atoms, 1,323 k-points, spin-polarised): 98 s on 16 vCPUs (Intel Xeon).", "Our DFT code, r²SCAN single point with electric field gradients on a coarser k-mesh as a check (12 atoms, 500 k-points, spin-polarised): 4.3 min on 4 vCPUs (Intel Xeon).", "Our DFT code, r²SCAN single point (12 atoms, 500 k-points, spin-polarised): 90 s on 16 vCPUs (AMD EPYC).", "Together these used 67 vCPU-minutes."]}}